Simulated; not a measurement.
{"formula": "Rb4K5As3", "space_group": "C2/m", "property": "relaxed structure and formation energy", "method": {"name": "r²SCAN+rVV10", "program": "dft"}, "notes": ["The hull is built from a list of measured and predicted phases of these elements, in the same method. Most of those were relaxed by a learned potential and then loosely by DFT, which in a few left the potential's cell as it was.", "A label such as Rb1 counts that element's sites, in the structure's order.", "The formation energy is relative to bcc Rb, bcc K and grey As.", "Our list of phases has no other structure of this formula, so none was compared."], "caution": "Some of these results are doubtful; see the notes after them.", "values": {"formation_energy_eV_per_atom": -0.357, "energy_above_hull_meV_per_atom": 98, "cohesive_energy_eV_per_atom": 1.78, "band_gap_eV": 0.0, "states_at_fermi_level_per_eV_per_atom": 0.02, "unenhanced_sommerfeld_coefficient_mJ_per_K2_per_mol_of_atoms": 0.05, "density_g_per_cm3": 2.55, "volume_Å3_per_atom": 41.33, "magnetic_order": "none", "dimensions_of_bonding": 3, "is_polar": false, "nearest_neighbours_Å": {"K–As": 3.03, "Rb–K": 3.34, "Rb–As": 3.55}, "neighbours": {"Rb1": "6 K at 3.34 to 4.23 Å, 3 As (2 at 3.62 and 1 at 3.70 Å) and 1 Rb at 4.30 Å", "Rb2": "3 As (1 at 3.55 and 2 at 3.94 Å), 4 K (1 at 3.81, 1 at 3.88 and 2 at 4.08 Å) and 3 Rb (2 at 3.87 and 1 at 4.30 Å)", "K1": "2 As at 3.03 Å (180° apart) and 4 Rb (2 at 3.83 and 2 at 3.88 Å)", "K2": "4 As (1 at 3.25, 1 at 3.72 and 2 at 3.74 Å) and 3 Rb (1 at 3.34 and 2 at 3.67 Å) [KAs₄, with angles of 94, 108, 112 and 121°]", "K3": "2 As at 3.18 and 3.31 Å, 2 K at 3.39 and 4.20 Å and 4 Rb (2 at 4.08 and 2 at 4.23 Å)", "As1": "6 K (2 at 3.03, 2 at 3.18 and 2 at 3.25 Å) [AsK₆ octahedron, angles 82 to 98°]", "As2": "4 K (1 at 3.31, 1 at 3.72 and 2 at 3.74 Å) and 6 Rb at 3.55 to 3.94 Å"}, "lowest_mixture_of_other_formulas": [{"formula": "RbK2As", "space_group": "Fm-3m", "share_of_atoms": 0.667, "formation_energy_eV_per_atom": -0.459, "structure_is_by_analogy": true}, {"formula": "Rb2KAs", "space_group": "P6_3/mmc", "share_of_atoms": 0.333, "formation_energy_eV_per_atom": -0.447, "structure_is_from": "OQMD"}], "energy_above_that_mixture_meV_per_atom": 98}, "structure": {"cell": {"a": 19.23, "b": 6.056, "c": 9.514, "beta": 116.45}, "sites": [["Rb", "4i", 0.1414, 0, 0.4376], ["Rb", "4i", 0.1809, 0, 0.9195], ["K", "2a", 0, 0, 0], ["K", "4i", 0.3202, 0, 0.7342], ["K", "4i", 0.4702, 0, 0.3034], ["As", "2b", 0, 0.5, 0], ["As", "4i", 0.3041, 0, 0.3301]], "relaxed_in": "r²SCAN+rVV10", "before_relaxation": {"source": "a calculated one from the Alexandria database", "space_group": "P-1", "cell": {"a": 6.212, "b": 9.514, "c": 10.542, "alpha": 110.66, "beta": 104.84, "gamma": 90.21}, "sites": [["Rb", "2i", 0.1437, 0.4762, 0.3131], ["Rb", "2i", 0.1915, 0.9282, 0.3736], ["K", "1a", 0, 0, 0], ["K", "2i", 0.3594, 0.7435, 0.6726], ["K", "2i", 0.4373, 0.2801, 0.8921], ["As", "1d", 0.5, 0, 0], ["As", "2i", 0.2994, 0.3098, 0.5799]]}}, "notes_on_the_results": {"notes": ["DFT reaches this structure both by itself and after a learned potential has taken the relaxation's first steps. No distortion of lower symmetry was looked for, except any that an order of spins or orbitals brings, so the crystal may be unstable against one.", "The states at the Fermi level are averaged over about 0.1 eV. Its bands overlap so little that this average may be what gives it most of them, so they and the Sommerfeld coefficient are only rough.", "The crystal's relaxation began in space group P-1 with 12 atoms in the primitive cell, and ended within 0.03 Å of the higher symmetry of space group C2/m.", "No moments survive from a start with parallel spins.", "Any gap is under 0.05 eV, as the valence and conduction bands touch or nearly do.", "Its bands, in r²SCAN+rVV10, touch or overlap only slightly, and that functional can close a real gap."], "on_the_method": {"known_error": "On compounds with a large volume per atom in our tests, it missed measured formation enthalpies by 0.06 eV per atom and volumes by 1.7% on average. Its competing phases and elements may have used any of our builds. Put on one zero, their energies agreed within 0.13 meV per atom in nine of ten, but about one magnetic run in fifty ended in another state."}}, "run_times": {"relaxation_and_ground_state": ["The learned potential PET-MAD, first guess at the structure, which DFT may not use (12 atoms): 11 s on 4 vCPUs (AMD EPYC).", "r²SCAN+rVV10 single point, 4 runs (12 atoms): from 12 s (80 k-points, light settings) to 25 s (80 k-points, spin-polarised, light settings) on 16 vCPUs (Intel Xeon), summing to 80 s.", "r²SCAN+rVV10 relaxation, 5 runs (12 atoms): from 14 s (36 k-points, 2 steps) to 68 s (96 k-points, 11 steps) on 16 vCPUs (Intel Xeon), summing to 2.7 min.", "r²SCAN+rVV10 single point with band energies, 2 runs (12 atoms, 96 k-points): 27 s (bands at 286 k-points) and 49 s (bands at 29 k-points) on 16 vCPUs (Intel Xeon).", "Together these used 85 vCPU-minutes."]}}